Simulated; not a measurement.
{"formula": "GeAsSe", "space_group": "Pnna", "property": "electric field gradients and quadrupole couplings", "method": {"name": "r²SCAN+rVV10", "program": "dft", "known_error": "In our tests on 74 crystals, 83 quadrupole couplings of various elements lay typically 10% from the measured ones, and within 25% four times in five, though small ones can be far off."}, "notes": ["The gradients are for atoms at rest. Vzz is the tensor's principal value of largest size. A coupling is the size of eQVzz/h, for the isotope's tabulated quadrupole moment Q (Stone, IAEA, INDC(NDS)-0833, 2021). A site's number counts its element's sites in the structure's order.", "The remaining notes are on the crystal's structure and ground state.", "The gap in r²SCAN+rVV10 is typically 20 to 30% too narrow, by our tests."], "caution": "Some of these results are doubtful; see the notes after them.", "values": {"sites": {"Ge1": {"Vzz_1e21_V_per_m2": -3.39, "asymmetry": 0.82, "isotope": "73Ge", "quadrupole_coupling_size_MHz": 16.1, "highest_NQR_line_MHz": 2.53}, "Ge2": {"Vzz_1e21_V_per_m2": -5.26, "asymmetry": 0.35, "isotope": "73Ge", "quadrupole_coupling_size_MHz": 24.9, "highest_NQR_line_MHz": 4.11}, "As": {"Vzz_1e21_V_per_m2": -14.0, "asymmetry": 0.49, "Vzz_axis": "at 65° to its shortest bond (to Ge)", "isotope": "75As", "quadrupole_coupling_size_MHz": 105, "highest_NQR_line_MHz": 54.5}, "Se": {"Vzz_1e21_V_per_m2": -36.7, "asymmetry": 0.32}}}, "structure": {"cell": {"a": 5.085, "b": 10.188, "c": 11.907}, "sites": [["Ge", "4c", 0.25, 0, 0.2343], ["Ge", "4d", 0.7052, 0.25, 0.25], ["As", "8e", 0.0785, 0.5855, 0.8688], ["Se", "8e", 0.0716, 0.6566, 0.39]], "relaxed_in": "r²SCAN+rVV10", "starting_structure": "a measured one from the Crystallography Open Database"}, "ground_state": {"method": "r²SCAN+rVV10", "program": "dft", "energy_above_hull_meV_per_atom": 0, "magnetic_order": "none"}, "notes_on_the_results": {"notes": ["By Löwdin's projections, As's p orbital along the axis of Vzz holds 1.30 electrons, and the two across it 1.00 each on average. These counts move charge from anions to cations, so they compare only between sites with like neighbours, and to about 0.03 electron. They can explain a change of tens of percent in a gradient, but no smaller one.", "Where the asymmetry is near 1, Vzz's sign and axis say little."]}, "run_times": {"this_property": ["r²SCAN+rVV10 single point with electric field gradients (24 atoms, 72 k-points): 14 s on 16 vCPUs (AMD EPYC).", "r²SCAN+rVV10 single point (24 atoms, 72 k-points): 18 s on 16 vCPUs (AMD EPYC).", "Together these used 8.5 vCPU-minutes."]}}